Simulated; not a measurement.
{"series": "Responses to fields and strains: Fluorite oxides, in a cell of 32 formula units, as a (101) film at -1% strain", "what_changes": "the host", "about": "These values are gathered from the members' own records, and the series may have further members that aren't given here. A pair of members is compared in the methods that have both. The methods disagree on it if two put it in opposite orders, each by more than any stated margin, and it's otherwise too close to tell if one is within that margin. Signs are counted likewise. A percentage is null where the mean size is within the margin. Agreement between methods doesn't show that they're right.", "quantities": [{"quantity": "the polar phase's static permittivity normal to the film", "methods_and_checks": ["DFT, for one domain at 0 K, from structures that the learned potential PET-MAD proposed. Each functional has its own relaxations. Against measurements, the static permittivity of stress-free cells in r²SCAN+rVV10 had errors of −31 to +145% (8 values) in HfO2 and its alloys and −11 to +27% (6 values) in ZrO2 and its alloys."], "members": [{"member": "Hf0.5Zr0.5O2", "r²SCAN+rVV10": 22.2, "r²SCAN": 22.8, "PBEsol": 23.2, "LDA": 21.8}, {"member": "HfO2", "r²SCAN+rVV10": 20.2, "r²SCAN": 20.8, "PBEsol": 21.3, "LDA": 20.1}, {"member": "ZrO2", "r²SCAN+rVV10": 24.3, "r²SCAN": 25.0, "PBEsol": 25.2, "LDA": 23.5}], "agreement": {"margin": 0.2, "all methods": {"on_each_member's_sign": {"agree": 3, "disagree": 0}, "on_each_pair's_order": {"agree": 3, "disagree": 0}}, "r²SCAN against r²SCAN+rVV10": {"on_each_member's_sign": {"agree": 3, "disagree": 0}, "on_each_pair's_order": {"agree": 3, "disagree": 0}, "mean_difference": 0.633, "mean_absolute_difference_as_percent_of_the_mean_size": 2.8, "mean_absolute_difference_in_changes_between_members_as_percent_of_their_mean_size": 2.4}, "PBEsol against r²SCAN+rVV10": {"on_each_member's_sign": {"agree": 3, "disagree": 0}, "on_each_pair's_order": {"agree": 3, "disagree": 0}, "mean_difference": 1.0, "mean_absolute_difference_as_percent_of_the_mean_size": 4.5, "mean_absolute_difference_in_changes_between_members_as_percent_of_their_mean_size": 4.9}, "LDA against r²SCAN+rVV10": {"on_each_member's_sign": {"agree": 3, "disagree": 0}, "on_each_pair's_order": {"agree": 3, "disagree": 0}, "mean_difference": -0.433, "mean_absolute_difference_as_percent_of_the_mean_size": 1.9, "mean_absolute_difference_in_changes_between_members_as_percent_of_their_mean_size": 17.1}}}, {"quantity": "the polar phase's e33, in C/m²", "methods_and_checks": ["DFT, for one domain at 0 K, from structures that the learned potential PET-MAD proposed. Each functional has its own relaxations. Signs are for an axis along the polarisation, as counted from the fluorite structure. This quantity wasn't checked against measurements in HfO2 or ZrO2."], "members": [{"member": "Hf0.5Zr0.5O2", "r²SCAN+rVV10": -1.65, "r²SCAN": -1.48, "PBEsol": -1.57, "LDA": -1.76}, {"member": "HfO2", "r²SCAN+rVV10": -1.5, "r²SCAN": -1.36, "PBEsol": -1.44, "LDA": -1.59}, {"member": "ZrO2", "r²SCAN+rVV10": -1.81, "r²SCAN": -1.62, "PBEsol": -1.71, "LDA": -1.95}], "agreement": {"margin": 0.015, "all methods": {"on_each_member's_sign": {"agree": 3, "disagree": 0}, "on_each_pair's_order": {"agree": 3, "disagree": 0}}, "r²SCAN against r²SCAN+rVV10": {"on_each_member's_sign": {"agree": 3, "disagree": 0}, "on_each_pair's_order": {"agree": 3, "disagree": 0}, "mean_difference": 0.167, "mean_absolute_difference_as_percent_of_the_mean_size": 10.1, "mean_absolute_difference_in_changes_between_members_as_percent_of_their_mean_size": 16.1}, "PBEsol against r²SCAN+rVV10": {"on_each_member's_sign": {"agree": 3, "disagree": 0}, "on_each_pair's_order": {"agree": 3, "disagree": 0}, "mean_difference": 0.08, "mean_absolute_difference_as_percent_of_the_mean_size": 4.8, "mean_absolute_difference_in_changes_between_members_as_percent_of_their_mean_size": 12.9}, "LDA against r²SCAN+rVV10": {"on_each_member's_sign": {"agree": 3, "disagree": 0}, "on_each_pair's_order": {"agree": 3, "disagree": 0}, "mean_difference": -0.113, "mean_absolute_difference_as_percent_of_the_mean_size": 6.9, "mean_absolute_difference_in_changes_between_members_as_percent_of_their_mean_size": 16.1}}}, {"quantity": "the polar phase's d33 with its plane clamped, in pm/V", "methods_and_checks": ["DFT, for one domain at 0 K, from structures that the learned potential PET-MAD proposed. Each functional has its own relaxations. Signs are for an axis along the polarisation, as counted from the fluorite structure. This quantity wasn't checked against measurements in HfO2 or ZrO2."], "members": [{"member": "Hf0.5Zr0.5O2", "r²SCAN+rVV10": -4.46, "r²SCAN": -5.0, "PBEsol": -4.5, "LDA": -3.86}, {"member": "HfO2", "r²SCAN+rVV10": -3.98, "r²SCAN": -4.5, "PBEsol": -4.07, "LDA": -3.47}, {"member": "ZrO2", "r²SCAN+rVV10": -4.97, "r²SCAN": -5.5, "PBEsol": -4.9, "LDA": -4.27}], "agreement": {"margin": 0.05, "all methods": {"on_each_member's_sign": {"agree": 3, "disagree": 0}, "on_each_pair's_order": {"agree": 3, "disagree": 0}}, "r²SCAN against r²SCAN+rVV10": {"on_each_member's_sign": {"agree": 3, "disagree": 0}, "on_each_pair's_order": {"agree": 3, "disagree": 0}, "mean_difference": -0.53, "mean_absolute_difference_as_percent_of_the_mean_size": 11.9, "mean_absolute_difference_in_changes_between_members_as_percent_of_their_mean_size": 2.0}, "PBEsol against r²SCAN+rVV10": {"on_each_member's_sign": {"agree": 3, "disagree": 0}, "on_each_pair's_order": {"agree": 3, "disagree": 0}, "mean_difference": -0.02, "mean_absolute_difference_as_percent_of_the_mean_size": 1.5, "mean_absolute_difference_in_changes_between_members_as_percent_of_their_mean_size": 16.2}, "LDA against r²SCAN+rVV10": {"on_each_member's_sign": {"agree": 3, "disagree": 0}, "on_each_pair's_order": {"agree": 3, "disagree": 0}, "mean_difference": 0.603, "mean_absolute_difference_as_percent_of_the_mean_size": 13.5, "mean_absolute_difference_in_changes_between_members_as_percent_of_their_mean_size": 19.2}}}, {"quantity": "the tetragonal phase's static permittivity normal to the film, with its fourfold axis at about 45° to the film's normal", "methods_and_checks": ["DFT, for one domain at 0 K, from structures that the learned potential PET-MAD proposed. Each functional has its own relaxations. Against measurements, the static permittivity of stress-free cells in r²SCAN+rVV10 had errors of −31 to +145% (8 values) in HfO2 and its alloys and −11 to +27% (6 values) in ZrO2 and its alloys."], "members": [{"member": "Hf0.5Zr0.5O2", "r²SCAN+rVV10": 45.9, "r²SCAN": 55.1, "PBEsol": 48.8, "LDA": 38.1}, {"member": "HfO2", "r²SCAN+rVV10": 55.6, "r²SCAN": 73.8, "PBEsol": 60.3, "LDA": 44.2}, {"member": "ZrO2", "r²SCAN+rVV10": 39.3, "r²SCAN": 44.6, "PBEsol": 41.8, "LDA": 34.3}], "agreement": {"margin": 0.4, "all methods": {"on_each_member's_sign": {"agree": 3, "disagree": 0}, "on_each_pair's_order": {"agree": 3, "disagree": 0}}, "r²SCAN against r²SCAN+rVV10": {"on_each_member's_sign": {"agree": 3, "disagree": 0}, "on_each_pair's_order": {"agree": 3, "disagree": 0}, "mean_difference": 10.9, "mean_absolute_difference_as_percent_of_the_mean_size": 23.2, "mean_absolute_difference_in_changes_between_members_as_percent_of_their_mean_size": 79.1}, "PBEsol against r²SCAN+rVV10": {"on_each_member's_sign": {"agree": 3, "disagree": 0}, "on_each_pair's_order": {"agree": 3, "disagree": 0}, "mean_difference": 3.37, "mean_absolute_difference_as_percent_of_the_mean_size": 7.2, "mean_absolute_difference_in_changes_between_members_as_percent_of_their_mean_size": 13.5}, "LDA against r²SCAN+rVV10": {"on_each_member's_sign": {"agree": 3, "disagree": 0}, "on_each_pair's_order": {"agree": 3, "disagree": 0}, "mean_difference": -8.07, "mean_absolute_difference_as_percent_of_the_mean_size": 17.2, "mean_absolute_difference_in_changes_between_members_as_percent_of_their_mean_size": 39.3}}}, {"quantity": "the monoclinic phase's static permittivity normal to the film, with its long axis (when stress-free) at about 45° to the film's normal, its twofold axis in the film's plane and the normal within its acute angle", "methods_and_checks": ["DFT, for one domain at 0 K, from structures that the learned potential PET-MAD proposed. Each functional has its own relaxations. Against measurements, the static permittivity of stress-free cells in r²SCAN+rVV10 had errors of −31 to +145% (8 values) in HfO2 and its alloys and −11 to +27% (6 values) in ZrO2 and its alloys."], "members": [{"member": "Hf0.5Zr0.5O2", "note": "In every method the monoclinic cell lies 34 to 36% of the way from the pure phase to the tetragonal phase, so its permittivity can be far from an undistorted one's.", "r²SCAN+rVV10": 32.0, "r²SCAN": 31.6, "PBEsol": 29.0, "LDA": 25.8}, {"member": "HfO2", "note": "In every method the monoclinic cell lies 31 to 33% of the way from the pure phase to the tetragonal phase, so its permittivity can be far from an undistorted one's.", "r²SCAN+rVV10": 31.0, "r²SCAN": 31.2, "PBEsol": 28.6, "LDA": 24.0}, {"member": "ZrO2", "note": "In every method the monoclinic cell lies 38 to 42% of the way from the pure phase to the tetragonal phase, so its permittivity can be far from an undistorted one's.", "r²SCAN+rVV10": 32.0, "r²SCAN": 31.0, "PBEsol": 29.1}], "agreement": {"margin": 0.3, "all methods": {"on_each_member's_sign": {"agree": 3, "disagree": 0}, "on_each_pair's_order": {"agree": 1, "disagree": 0, "too_close_to_tell": 2}}, "r²SCAN against r²SCAN+rVV10": {"on_each_member's_sign": {"agree": 3, "disagree": 0}, "on_each_pair's_order": {"agree": 1, "disagree": 0, "too_close_to_tell": 2}, "mean_difference": -0.4, "mean_absolute_difference_as_percent_of_the_mean_size": 1.7, "mean_absolute_difference_in_changes_between_members_as_percent_of_their_mean_size": 120.0}, "PBEsol against r²SCAN+rVV10": {"on_each_member's_sign": {"agree": 3, "disagree": 0}, "on_each_pair's_order": {"agree": 2, "disagree": 0, "too_close_to_tell": 1}, "mean_difference": -2.77, "mean_absolute_difference_as_percent_of_the_mean_size": 8.7, "mean_absolute_difference_in_changes_between_members_as_percent_of_their_mean_size": 60.0}, "LDA against r²SCAN+rVV10": {"on_each_member's_sign": {"agree": 2, "disagree": 0}, "on_each_pair's_order": {"agree": 1, "disagree": 0}, "mean_difference": -6.6, "mean_absolute_difference_as_percent_of_the_mean_size": 21.0, "mean_absolute_difference_in_changes_between_members_as_percent_of_their_mean_size": 80.0}}}]}